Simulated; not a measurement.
{"formula": "Sr2NbMoO6", "space_group": "C2/m", "property": "effective masses", "method": {"name": "r²SCAN+U without spin–orbit coupling or phonons, as the bare bands' conductivity masses, averaged over each edge's carriers at 300 K", "program": "The DFT code and BoltzTraP2 26.3.1", "known_error": "We have no test on magnets, whose masses depend strongly on the functional and the U."}, "notes": ["A carrier's mass is the harmonic mean over directions.", "The distance to the next band is the least at one k-point, among the states within 0.1 eV of the edge.", "The masses are averaged over magnetic domains.", "The moments are held in their order, which a real crystal may have lost at 300 K. Another order, even of nearly the same energy, can halve or double a heavy mass.", "These masses can depend strongly on the U, and with the same U two codes differed by a quarter in one of our tests. Real carriers in such a crystal may hop as small polarons, which are left out.", "The remaining notes are on the crystal's structure and ground state.", "A non-collinear magnetic order, of which none was calculated, may be lower.", "The gap in r²SCAN+U may be too narrow, but a U on Mo or W can also open a gap in a crystal that is really a metal.", "r²SCAN+U can choose the wrong magnetic order, or give one to a crystal that really has none."], "caution": "The crystal's structure or ground state is in some doubt; see the notes after the results.", "structure": {"cell": {"a": 9.859, "b": 5.691, "c": 5.743, "beta": 125.45}, "sites": [["Sr", "4i", 0.25, 0, 0.7558], ["Nb", "2a", 0, 0, 0], ["Mo", "2d", 0, 0.5, 0.5], ["O", "4i", 0.2423, 0, 0.3087], ["O", "8j", 0.0356, 0.2443, 0.7937]], "relaxed_in": "r²SCAN+U (U = 2.7 eV on Mo)", "starting_structure": "a calculated one, made by putting other elements into a structure from the Materials Project or the Crystallography Open Database and relaxing it with the learned potential PET-OMat"}, "values": {"electron_mass_mₑ": 0.77, "electron_masses_by_direction_mₑ": {"normal to the bc plane": 0.52, "along c": 1.0, "along b": 1.0}, "electron_density_of_states_mass_mₑ": 1.8, "effective_density_of_conduction_states_at_300_K_per_cm3": 5.9e+19, "distance_to_the_next_conduction_band_of_its_spin_eV": 0.51, "hole_mass_mₑ": 2.5, "hole_masses_by_direction_mₑ": {"normal to the bc plane": 1.6, "along c": 3.4, "along b": 3.5}, "hole_density_of_states_mass_mₑ": 4.2, "effective_density_of_valence_states_at_300_K_per_cm3": 2.1e+20, "distance_to_the_next_valence_band_of_its_spin_eV": 0.3}, "ground_state": {"method": "r²SCAN+U", "program": "dft", "energy_above_hull_meV_per_atom": 0, "magnetic_order": "antiferromagnetic"}, "notes_on_the_results": {"notes": ["The magnetic cell is twice as large as the crystal's primitive cell. That folds the bands, so the next band can be the same one, brought from another wavevector.", "The remaining notes are on the crystal's structure and ground state.", "The lowest calculated mixture of competing phases rests on the fitted energy of Mo, with which that metal's compounds are usually off by 0.1 eV for each of its atoms, and seldom by over 0.3. Alloys and other metal-rich compounds of Mo are left out in r²SCAN+U, and one of them might lower the mixture.", "In its magnetic order, a distortion shifts atoms by up to 0.04 Å, which is averaged out in the structure that is given."]}, "run_times": {"this_property": ["r²SCAN+U single point with band energies, 5 runs (20 atoms, 150 k-points, spin-polarised): from 28 s (bands at 98 k-points) to 44 s (bands at 306 k-points) on 16 vCPUs (AMD EPYC), summing to 3.2 min.", "BoltzTraP2, band interpolation and Boltzmann transport (20 atoms, 8 bands, 629 irreducible k-points): 14 s on 4 vCPUs (AMD EPYC).", "Together these used 52 vCPU-minutes."]}}